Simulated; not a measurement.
{"formula": "CaTe2O5", "space_group": "P2_1/c", "property": "surface energy and band edges", "of": {"face": "(1 0 0)", "termination": "O, with Te at 1.11 Å beneath it as cut"}, "method": {"name": "r²SCAN on a slab, with HSE06 for the band edges that are marked so", "program": "dft", "known_error": "In our tests on ten faces, ionisation energies were on average 0.4 eV off in HSE06 and 0.8 in r²SCAN, and up to 1.1 and 1.7 too low (MgO), and seven faces' affinities 0.3 and 0.4 eV off on average, and up to 0.9 and 1.2; the surface energy is untested."}, "notes": ["The cut breaks 6.3 Te–O (2.18 Å) bonds per nm², for the two new faces together.", "The slab is bare and stoichiometric. A learned potential (PET-OMat) chose its cut and starting positions, from which r²SCAN relaxed it, with its middle held. A reconstruction may have been missed.", "The values leave out spin–orbit coupling.", "The remaining notes are on the crystal's structure and ground state.", "The gap in r²SCAN is typically 20 to 30% too narrow, by our tests."], "structure": {"cell": {"a": 9.469, "b": 5.735, "c": 11.093, "beta": 114.76}, "sites": [["Ca", "4e", 0.0221, 0.2012, 0.1396], ["Te", "4e", 0.2612, 0.6809, 0.2215], ["Te", "4e", 0.3492, 0.143, 0.4901], ["O", "4e", 0.1171, 0.6428, 0.5866], ["O", "4e", 0.1391, 0.511, 0.2855], ["O", "4e", 0.2043, 0.522, 0.8453], ["O", "4e", 0.2253, 0.0883, 0.5977], ["O", "4e", 0.4779, 0.6066, 0.0909]], "relaxed_in": "r²SCAN", "starting_structure": "a measured one from the Crystallography Open Database", "slab": {"atoms": 96, "thickness_A": 25.8, "surface_cell": {"a": 5.73, "b": 11.09, "gamma": 90.0}}}, "values": {"surface_energy_J_per_m2": 0.33, "ionisation_energy_eV": 7.04, "electron_affinity_eV": 3.15, "ionisation_energy_hse06_eV": 7.6, "electron_affinity_hse06_eV": 2.89, "gap_at_face_eV": 3.89, "tensile_surface_stress_averaged_over_directions_N_per_m": 0.2, "outer_atoms_move_out_from_slab_middle_A": {"O": -0.16}}, "ground_state": {"method": "r²SCAN", "program": "dft", "energy_above_hull_meV_per_atom": 0, "magnetic_order": "none"}, "run_times": {"this_property": ["The learned potential PET-OMat, first guess at the structure, which DFT may not use (32 atoms): 12 s on 4 vCPUs (AMD EPYC).", "The learned potential PET-OMat, screening and relaxations of candidate slabs, 3 runs (at most 128 atoms): from 3.4 min (1 face) to 17 min (15 faces) on 16 vCPUs, summing to 24 min.", "r²SCAN relaxation in a fixed cell, 2 runs (64 atoms, 6 k-points, cell with vacuum): 1.8 min (8 steps) and 2.9 min (7 steps) on 4 vCPUs (Intel Xeon 6975P-C).", "r²SCAN relaxation in a fixed cell, 3 runs (cell with vacuum): from 50 s (64 atoms, 4 k-points, 9 steps) to 86 s (96 atoms, 4 k-points, 7 steps) on 16 vCPUs (Intel Xeon), summing to 3.6 min.", "r²SCAN single point, 5 runs: from 23 s (32 atoms, 36 k-points) to 87 s (64 atoms, 8 k-points, cell with vacuum) on 4 vCPUs, summing to 4.9 min.", "r²SCAN single point (96 atoms, 8 k-points, cell with vacuum): 4 s on one H100 GPU.", "r²SCAN single point, 4 runs: from 8 s (32 atoms, 30 k-points) to 57 s (96 atoms, 6 k-points, cell with vacuum) on 16 vCPUs (Intel Xeon), summing to 2.2 min.", "r²SCAN single point with band energies, 2 runs (96 atoms, cell with vacuum): 3.0 min (6 k-points, bands at 14 k-points) and 3.2 min (8 k-points, bands at 18 k-points) on 16 vCPUs (Intel Xeon).", "r²SCAN single point with band energies (32 atoms, 12 k-points, bands at 1 k-point): 10 s on 4 vCPUs (AMD EPYC 9R45).", "HSE06 single point with band energies (32 atoms, 12 k-points, bands at 1 k-point): 34 s on 16 vCPUs (AMD EPYC).", "HSE06 single point, 2 runs (64 atoms, cell with vacuum): 2.4 min (6 k-points) and 3.0 min (4 k-points) on 16 vCPUs (Intel Xeon).", "Together these used 12 vCPU-hours and 4 s of an H100.", "These runs were for 3 cuts of its faces together."]}}